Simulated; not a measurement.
{"formula": "InCl3", "space_group": "C2/m", "property": "Seebeck coefficient against doping and temperature", "of": {"carriers": "holes"}, "method": {"name": "Boltzmann equation at a constant relaxation time, on HSE06's bands with spin–orbit coupling", "program": "The DFT code and BoltzTraP2 26.3.1", "known_error": "In our only tests with gaps over 1 eV in r²SCAN, on three oxides and TiCoSb, whose gaps reach 2.2 eV, it fell short of all 14 measured coefficients, typically by a third. Our tests had bands that were fitted to HSE06's levels at fewer k-points."}, "notes": ["Each mass is that of one parabolic band with as many holes and the same conductivity or Seebeck coefficient.", "The values without an axis are for grains of all orientations side by side. In so low a symmetry the axes are the conductivity's principal ones, which are found anew at each doping and temperature.", "While one sign of carrier conducts, the coefficient depends on how the relaxation time changes with energy, and not on its length. The second set of values has scattering in proportion to the density of states, which in doped crystals missed measurements by more, nearly always falling short, and sometimes had the wrong sign.", "Doping only moves the Fermi level in the static crystal's bands, which is crude at 10²¹ per cm³. Phonon drag and polarons are left out, and whether the crystal can be so doped or so heated isn't calculated.", "The remaining notes are on the crystal's structure and ground state.", "The gap of a halide in r²SCAN+rVV10 is typically 25 to 35% too narrow, by our tests."], "caution": "Some of these results are doubtful; see the notes after them.", "structure": {"cell": {"a": 6.413, "b": 11.092, "c": 6.277, "beta": 109.52}, "sites": [["In", "4g", 0, 0.1664, 0], ["Cl", "4i", 0.2269, 0, 0.2457], ["Cl", "8j", 0.2458, 0.1751, 0.758]], "relaxed_in": "r²SCAN+rVV10", "starting_structure": "a calculated one from the Materials Cloud three-dimensional crystals database, as copied in the data set Massive Atomic Diversity"}, "values": {"net_doping_per_cm3": [1e+18, 1e+19, 1e+20, 1e+21], "seebeck_coefficient_microvolt_per_K": {"300 K": [754, 556, 359, 174], "600 K": [836, 638, 440, 245], "900 K": [879, 681, 482, 285]}, "seebeck_coefficient_with_scattering_by_density_of_states_microvolt_per_K": {"300 K": [642, 444, 251, 95], "600 K": [769, 571, 374, 187], "900 K": [833, 635, 437, 244]}, "seebeck_coefficient_by_axis_microvolt_per_K": {"best conducting": {"300 K": [742, 544, 347, 160], "600 K": [819, 621, 423, 227], "900 K": [861, 662, 464, 267]}, "second": {"300 K": [777, 578, 382, 195], "600 K": [854, 656, 457, 262], "900 K": [894, 696, 497, 300]}, "third": {"300 K": [772, 574, 380, 200], "600 K": [866, 668, 470, 274], "900 K": [906, 708, 510, 312]}}, "conductivity_over_relaxation_time_1e18_per_ohm_m_s": {"300 K": [0.0083, 0.083, 0.82, 7.2], "600 K": [0.0052, 0.052, 0.52, 4.9], "900 K": [0.004, 0.04, 0.39, 3.8]}, "conductivity_over_relaxation_time_by_axis_1e18_per_ohm_m_s": {"best conducting": {"300 K": [0.016, 0.16, 1.6, 14], "600 K": [0.009, 0.09, 0.89, 8.2], "900 K": [0.0063, 0.062, 0.62, 5.9]}, "second": {"300 K": [0.0052, 0.052, 0.51, 4.8], "600 K": [0.0038, 0.038, 0.38, 3.7], "900 K": [0.0031, 0.031, 0.31, 3.0]}, "third": {"300 K": [0.0037, 0.037, 0.37, 3.4], "600 K": [0.0029, 0.029, 0.29, 2.8], "900 K": [0.0025, 0.025, 0.25, 2.5]}}, "fermi_level_below_the_valence_band_top_eV": {"300 K": [-0.15, -0.09, -0.03, 0.04], "600 K": [-0.38, -0.27, -0.15, -0.02], "900 K": [-0.63, -0.46, -0.28, -0.09]}, "conductivity_mass_in_electron_masses": {"300 K": [3.4, 3.4, 3.4, 3.9], "600 K": [5.4, 5.4, 5.4, 5.8], "900 K": [7.1, 7.1, 7.1, 7.4]}, "seebeck_mass_in_electron_masses": {"300 K": [7.5, 7.5, 7.6, 7.6], "600 K": [7.1, 7.1, 7.1, 7.0], "900 K": [6.6, 6.6, 6.6, 6.5]}, "highest_power_factor_over_relaxation_time_1e10_W_per_m_K2_s": {"300 K": 22, "600 K": 29, "900 K": 31}, "doping_at_that_power_factor_per_cm3": {"300 K": 1e+21, "600 K": 1e+21, "900 K": 1e+21}, "seebeck_coefficient_at_that_power_factor_microvolt_per_K": {"300 K": 177, "600 K": 245, "900 K": 285}, "gap_of_these_bands_eV": 4.92}, "ground_state": {"method": "r²SCAN+rVV10", "program": "dft", "energy_above_hull_meV_per_atom": 0, "magnetic_order": "none"}, "notes_on_the_results": {"notes": ["HSE06's levels were calculated at every k-point. A rough fit to them, from r²SCAN's bands, served only to choose the first of those k-points.", "The bands have a gap of 4.92 eV, against a gap of 4.12 eV in r²SCAN with spin–orbit coupling.", "Within 0.3 eV of their top, the valence bands have maxima at the zone-boundary point k = (0, 1, 0) (one valley), at the zone-boundary point k = (0, 1, 0) (one valley, 0.08 eV lower), at the zone-boundary point k = (0, 1, 0) (one valley, 0.13 eV lower), at the zone-boundary point k = (0, 0, 0.5) (one valley, 0.16 eV lower) and further off at other points. Here k is in the reciprocal axes of the conventional cell. Valleys with a barrier of under 15 meV between them count as one. Where two bands cross, the interpolation can make the crossing look like a valley.", "The sums count the calculated bands' states within 1.2 eV of the band edges, with BoltzTraP2's limit on the Fermi function's argument (fd._FD_XMAX) set to 60. For the second set, our script finds the mean squared velocity at each energy in bins of 0.005 meV, on up to eight randomly shifted k-meshes.", "BoltzTraP2 interpolated the bands from 218 k-points that symmetry leaves distinct, and misses further points near the edges by about 3 meV. As a check, the sums were repeated with those further points in the interpolation, with other random shifts. That changes the given tables of Seebeck coefficients and conductivities by 1% or less, with a coefficient's size taken as at least 86 μV/K and at most 500.", "The highest power factor is sought among the dopings of 10¹⁷ to 10²¹ per cm³ that give the coefficient the carriers' own sign, and leave the Fermi level within 0.5 eV of the gap. At 600 and 900 K it is still rising at one of those limits."]}, "run_times": {"this_property": ["r²SCAN single point, 2 runs (8 atoms): 7 s (40 k-points) and 13 s (192 k-points) on 4 vCPUs (AMD EPYC).", "r²SCAN single point with band energies, 2 runs (8 atoms, 40 k-points): 9 s (bands at 20 k-points) and 17 s (bands at 118 k-points) on 4 vCPUs (AMD EPYC).", "r²SCAN+SOC single point with band energies, 6 runs (8 atoms, 40 k-points): from 6 s (bands at 10 k-points) to 21 s (bands at 134 k-points) on 16 vCPUs (AMD EPYC), summing to 71 s.", "Gaussian-process model of a hybrid's correction to the bands, 3 runs: 2 to 3 s each on 4 vCPUs (AMD EPYC), summing to 7 s.", "HSE06+SOC single point with band energies, 2 runs (8 atoms, 3×3×3 k-mesh, light settings): 61 s (bands at 20 k-points) and 66 s (bands at 25 k-points) on 16 vCPUs (AMD EPYC).", "HSE06+SOC single point with band energies, 3 runs (8 atoms, 3×3×3 k-mesh, light settings): from 3.7 min (bands at 20 k-points) to 6.6 min (bands at 141 k-points) on 16 vCPUs (Intel Xeon), summing to 16 min.", "BoltzTraP2, band interpolation and Boltzmann transport, 2 runs (8 atoms, 12 bands): 26 s (254 irreducible k-points) and 34 s (218 irreducible k-points) on 4 vCPUs (AMD EPYC).", "BoltzTraP2, band interpolation and search for valleys (8 atoms, 12 bands, 218 irreducible k-points): 4 s on 4 vCPUs (AMD EPYC).", "Together these used 5.4 vCPU-hours."]}}